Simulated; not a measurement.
{"formula": "AgAlS2", "space_group": "I-42d", "property": "relaxed structure and formation energy", "method": {"name": "r²SCAN", "program": "dft", "known_error": "On compounds other than oxides and halides in our tests, it missed measured formation enthalpies by 0.06 eV per atom and volumes by 1.6% on average. Its competing phases and elements may have used any of our builds. Put on one zero, their energies agreed within 0.13 meV per atom in nine of ten, but about one magnetic run in fifty ended in another state."}, "notes": ["A learned potential took the relaxation's first steps, and DFT finished it. No distortion of lower symmetry was looked for, except any that an order of spins or orbitals brings, so the crystal may be unstable against one.", "The hull is built from a list of measured and predicted phases of these elements, in the same method. Most of those were relaxed by a learned potential and then loosely by DFT, which in a few left the potential's cell as it was.", "In our tests the cohesive energies of 22 transition metals missed by 0.4 eV per atom on average, and a compound carries its elements' errors in proportion.", "The formation energy is relative to fcc Ag, fcc Al and orthorhombic S₈.", "r²SCAN puts Cu's and Ag's filled d levels too high, so such a compound's gap is typically 0.6 to 1.1 eV too narrow, and can close."], "structure": {"cell": {"a": 5.73, "c": 10.345}, "sites": [["Ag", "4a", 0, 0, 0], ["Al", "4b", 0, 0, 0.5], ["S", "8d", 0.2952, 0.25, 0.125]], "relaxed_in": "r²SCAN", "before_relaxation": {"source": "a calculated one from the Open Quantum Materials Database", "space_group": "Cc", "cell": {"a": 8.125, "b": 8.128, "c": 6.568, "beta": 127.32}, "sites": [["Ag", "4a", 0, 0.1074, 0], ["Al", "4a", 0.0103, 0.3768, 0.4999], ["S", "4a", 0.1061, 0.3903, 0.2391], ["S", "4a", 0.1612, 0.1543, 0.7618]]}}, "values": {"formation_energy_eV_per_atom": -0.913, "energy_above_hull_meV_per_atom": 0, "cohesive_energy_eV_per_atom": 4.01, "band_gap_eV": 2.5, "gap_is_direct": false, "least_direct_gap_eV": 2.52, "density_g_per_cm3": 3.89, "volume_Å3_per_atom": 21.23, "magnetic_order": "none", "dimensions_of_bonding": 3, "is_polar": false, "nearest_neighbours_Å": {"Al–S": 2.26, "Ag–S": 2.57}, "neighbours": {"Ag": "4 S at 2.57 Å [AgS₄ tetrahedron, angles 105 to 119°]", "Al": "4 S at 2.26 Å [AlS₄ tetrahedron]", "S": "2 Al at 2.26 Å (117° apart) and 2 Ag at 2.57 Å"}, "shortest_distances_of_other_pairs_Å": {"Ag–Ag": 3.86, "Ag–Al": 3.86, "Al–Al": 3.86}, "lowest_mixture_of_other_formulas": [{"formula": "Al2S3", "space_group": "I4_1/amd", "share_of_atoms": 0.556, "formation_energy_eV_per_atom": -1.244, "structure_is_from": "the Materials Project"}, {"formula": "Ag9AlS6", "space_group": "P1", "share_of_atoms": 0.444, "formation_energy_eV_per_atom": -0.32, "structure_is_from": "Alexandria"}], "energy_above_that_mixture_meV_per_atom": -79}, "measured": ["Measured at an unlisted temperature: a = 5.695 Å and c = 10.260 Å (Hahn et al., Zeitschrift für anorganische und allgemeine Chemie, 1953; COD 1509153). The relaxed volume is 2.1% larger. In the measured cell, the relaxed fractional coordinates put every atom within 0.03 Å of its measured place.", "The measured band gap is 3.19 eV, the energy of the direct band-edge exciton, at 300 K, by thermoreflectance spectroscopy, on a single crystal, taken here to be of the form with space group I-42d (Ho and Pan, AIP Advances, 2012).", "A measured gap includes the effects of vibrations and of spin–orbit coupling, which usually narrow it, and an optical one is lower again by the exciton's binding. Where the gap is indirect, a value that isn't said to be direct or indirect may be the lowest direct gap.", "Measured: band gap 3.13 eV (single crystal, room-temperature gap).", "Measured: band gap 3.13 eV (chalcopyrite).", "Measured: band gap 3.19 eV (single crystal, 300 K, thermoreflectance).", "Measured: density 3.94 g/cm³ (chalcopyrite).", "Measured: density 3.93 g/cm³ (chalcopyrite, 298 K).", "Measured: volume 20.80 Å³/atom (diffraction)."], "notes_on_the_results": {"notes": ["The crystal's relaxation began in space group Cc with 8 atoms in the primitive cell, and ended within 0.03 Å of the higher symmetry of space group I-42d.", "Through its 4 S, Ag shares corners with 4 Ag (Ag–S–Ag 98°) and 8 Al. Through its 4 S, Al shares corners with 8 Ag and 4 Al (Al–S–Al 117°).", "Another structure of this formula, one built by analogy with a form of AgInS₂, in space group Pna2_1, lies 3 meV per atom above the crystal, which counts as a tie, and has nearly the same volume.", "The relaxed crystal is itself among the listed phases, one from the Materials Project, and the Materials Project or the COD lists a sample in its space group.", "No moments survive from a start with parallel spins.", "The band gap is indirect, from a point near k = (0.57, 0, 0) to Γ. The least direct gap lies at Γ. Here k is in the reciprocal axes of the conventional cell."]}, "run_times": {"relaxation_and_ground_state": ["The learned potential PET-MAD, first guess at the structure, which DFT may not use (8 atoms): 17 s on 4 vCPUs (Intel Xeon).", "r²SCAN single point (8 atoms, 60 k-points, spin-polarised): 15 s on 4 vCPUs (AMD EPYC).", "r²SCAN relaxation, 2 runs (8 atoms, 60 k-points): 13 s (5 steps) and 15 s (3 steps) on 4 vCPUs (AMD EPYC).", "r²SCAN relaxation (8 atoms, 245 k-points, 5 steps): 16 s on 16 vCPUs (AMD EPYC).", "r²SCAN single point with band energies, 2 runs (8 atoms, 60 k-points): 12 s (bands at 90 k-points) and 16 s (bands at 56 k-points) on 4 vCPUs (AMD EPYC).", "Together these used 10 vCPU-minutes."]}}